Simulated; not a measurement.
{"formula": "Ca4C3S", "space_group": "P1", "property": "band gap", "method": {"name": "HSE06, without phonons or spin–orbit coupling, but for the values that name the coupling", "program": "dft", "known_error": "In our tests on 27 semiconductors to which it gave under 1 eV, HSE06 missed the measured gap by 0.2 eV on average."}, "notes": ["The change that spin–orbit coupling makes to the gap is from HSE06 made self-consistent with it.", "Coordinates of k are in the reciprocal axes of the conventional cell."], "caution": "Some of these results are doubtful; see the notes after them.", "values": {"band_gap_eV": 0.23, "gap_type": "direct", "valence_top_at": "zone-boundary point k = (0.5, 0.5, 0)", "conduction_bottom_at": "zone-boundary point k = (0.5, 0.5, 0)", "least_direct_gap_eV": 0.23, "band_gap_with_spin_orbit_eV": 0.23, "gap_type_with_spin_orbit": "indirect, but nearly direct", "conduction_bottom_with_spin_orbit_at": "near k = (0.45, 0.51, −0.06)", "least_direct_gap_with_spin_orbit_eV": 0.24}, "structure": {"cell": {"a": 3.886, "b": 5.46, "c": 7.667, "alpha": 84.39, "beta": 89.79, "gamma": 83.2}, "sites": [["Ca", "1a", 0, 0, 0], ["Ca", "1a", 0.0132, 0.0935, 0.4714], ["Ca", "1a", 0.5481, 0.5345, 0.7891], ["Ca", "1a", 0.5825, 0.6265, 0.273], ["C", "1a", 0.1158, 0.5197, 0.0499], ["C", "1a", 0.2924, 0.3166, 0.1327], ["C", "1a", 0.4697, 0.1167, 0.2182], ["S", "1a", 0.5114, 0.0418, 0.7393]], "relaxed_in": "r²SCAN", "starting_structure": "a calculated one from the Open Quantum Materials Database"}, "ground_state": {"method": "r²SCAN", "program": "dft", "energy_above_hull_meV_per_atom": 100, "band_gap_eV": 0.0, "magnetic_order": "none"}, "notes_on_the_results": {"notes": ["In so narrow a gap the coupling may have inverted the bands, which this calculation doesn't check.", "The remaining notes are on the crystal's structure and ground state.", "The ground state's bands, in r²SCAN, touch or overlap only slightly, and that functional can close a real gap."]}, "run_times": {"this_property": ["HSE06 single point with band energies, 7 runs (8 atoms): from 10 s (72 k-points, bands at 5 k-points) to 36 s (72 k-points, bands at 7 k-points) on 16 vCPUs, summing to 2.1 min.", "r²SCAN+SOC single point with band energies (8 atoms, 80 k-points, with a search for the band edges over many further k-points): 10 s on 16 vCPUs (AMD EPYC).", "HSE06+SOC single point with band energies, 2 runs (8 atoms, 72 k-points): 4.6 min (bands at 3 k-points) and 5.8 min (bands at 7 k-points) on 16 vCPUs (Intel Xeon).", "Together these used 3.4 vCPU-hours."]}}